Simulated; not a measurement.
{"subject": "Segregation of Ag in place of Al to the Σ3 (111)[1-10] symmetric tilt boundary of RhAl (CsCl type)", "series": ["Guests in place of Al at the Σ3 (111)[1-10] symmetric tilt boundary of RhAl (CsCl type), in which the guest changes", "Ag in place of Al at the grain boundaries of RhAl (CsCl type), in which the boundary changes"], "method": "Plane-wave PAW r²SCAN, at a cutoff of 450 eV, with no spin–orbit coupling, zero-point energy or entropy. The periodic cell has 112 sites and one guest for every 0.61 nm² of the boundary, 8.4 Å from its images. Its size is fixed, and its second boundary, whose atoms are held, is 12.4 Å away. The learned potential PET-MAD proposed forms at the boundary from 20 starts. r²SCAN relaxed 2 of those forms, mostly the likeliest to be lowest. The perfect crystal, in a cell of 128 sites, was searched likewise. Throughout, the perfect crystal included, the guest replaces one Al atom. It may prefer another sort of site, which isn't compared here. A guest beside a vacancy wasn't tried, and a large one may lie lower there. Relaxations ran to 0.015 eV/Å, looser than the program's default, on 6 k-points with a Gaussian smearing of 0.25 eV. Each energy is a single point on 39 k-points, at a smearing of 0.15 eV, with a search for lower electronic states, extrapolated to no smearing. In those the program solves a few k-points and interpolates to the rest, which isn't its default, and the search's trials take a coarser mesh. The other cells' meshes are about as dense. The other methods are such single points on r²SCAN's lowest structures, scaled to their own volume of RhAl: PBEsol (360 eV, lengths × 0.9977) and RPBE (360 eV, lengths × 1.0142). Neighbours are an element's atoms up to 1.25 times as far as its nearest. A Bader charge is left out where the program warned that the basins are ill-defined. A segregation energy is a form's energy less that of the guest's lowest form in the perfect crystal, so a negative one means that the boundary binds it. Whether the guest would dissolve or precipitate isn't tested.", "known_errors": "In our tests on 6 cases in conducting compounds, twice the area moved the lowest segregation energy by 0.03 eV on average (3% of the mean size, and at most 0.05 eV), and the change in the work of separation by 0.02 eV on average (2% of the mean size, and at most 0.03 eV). Harder searches on other potentials found a form over 0.05 eV lower, in the bulk or at the boundary, in 1 of 20 random cases, and on the faces in 1 of 20. The wider cells were of NiAl, RuAl and TiN, the searches were in those, ZrN and TaN, and neither had a silicide or an antisite.", "lab_check": "Too few measurements could be compared to pass or fail our segregation energies in conducting compounds. Against the only one, a loosely measured free energy in NiAl, r²SCAN bound the guest too strongly, by 438% of the measured size.", "clean_boundary": {"method": "r²SCAN", "crystal": "CsCl type", "sigma": 3, "disorientation_deg": 60.0, "energy_J_m2": 1.667, "excess_volume_A": 0.4, "work_of_separation_J_m2": 3.26, "roomiest_hole_radius_A": 2.08, "roomiest_hole_radius_in_the_bulk_A": 1.67, "repeat_in_coincidence_cells": 1, "found_by": "A search of 989 trials on interatomic potentials, ranked by the learned PET-MAD, varied the grains' slide, the boundary's number of atoms and its repeat, at the crystal's composition. r²SCAN relaxed the lowest candidates, and this is the lowest of those that ended soundly, or the simplest that ties with it."}, "in_the_perfect_crystal": [{"form": "in place of Al", "r²SCAN": {"site_without_the_guest": {"neighbours": "8 Rh at a mean 2.58 Å and 6 Al at a mean 2.98 Å", "Voronoi_volume_A3": 13.2}, "guest_to_neighbours_A": {"Rh": [2.67, 2.67, 2.67, 2.67, 2.67, 2.67, 2.67, 2.67], "Al": [2.95, 2.95, 2.95, 2.95, 2.95, 2.95]}, "guest_Voronoi_volume_A3": 14.1, "largest_move_of_the_host_A": 0.09, "guest_Bader_charge_e": -0.11}}], "at_the_boundary": [{"form": "in place of Al, 1.2 Å from the plane (the roomiest site)", "such_places_per_nm2": 13.02, "r²SCAN": {"site_without_the_guest": {"neighbours": "4 Al at a mean 2.75 Å and 7 Rh at a mean 2.60 Å", "Voronoi_volume_A3": 13.6}, "guest_to_neighbours_A": {"Al": [2.3], "Rh": [2.66, 2.67, 2.67, 2.68, 2.82, 2.82, 2.82]}, "guest_Voronoi_volume_A3": 15.0, "largest_move_of_the_host_A": 0.17, "segregation_energy_eV": -0.48}}, {"form": "in place of Al, 2.7 Å from the plane (the tightest site)", "such_places_per_nm2": 13.02, "r²SCAN": {"site_without_the_guest": {"neighbours": "8 Rh at a mean 2.61 Å and 6 Al at a mean 2.93 Å", "Voronoi_volume_A3": 13.3}, "guest_to_neighbours_A": {"Rh": [2.65, 2.65, 2.65, 2.71, 2.71, 2.71, 2.75, 2.79], "Al": [2.8, 2.8, 2.8, 3.0, 3.0, 3.0]}, "guest_Voronoi_volume_A3": 14.2, "largest_move_of_the_host_A": 0.13, "segregation_energy_eV": 0.02}}], "lowest_form": {"segregation_energy_eV": {"r²SCAN": -0.48, "PBEsol": -0.44, "RPBE": -0.44}, "agreement": "The methods agree on the sign. In r²SCAN, PBEsol and RPBE the boundary binds the guest. They span 0.04 eV, or 8% of the largest."}, "cohesion": {"method": "The cell is parted at a weak cut, though not the weakest, by 13 Å of vacuum, with a dipole correction, and relaxed. The change in the work of separation is the guest's energy on the faces less that in its lowest form at the boundary (Rice and Wang's measure), so a positive one strengthens it and a negative one embrittles it. This is ideal brittle parting, with no plasticity, and it matters only as far as the guest gathers there. r²SCAN relaxed 1 of the potential's forms on the faces.", "lab_check": "Too few measurements could be compared to pass or fail our changes to cohesion in conducting compounds. r²SCAN had the right sign for 0 of 2 guests that mechanical tests find to strengthen NiAl's boundaries, or for 2 of 2 with the guest left where the cut finds it. No other compound was checked.", "doubts": ["Some of these results are doubtful; see the notes after them."], "with_the_guest_in_its_lowest_form_on_or_just_under_either_face": {"form": "in place of Al, 0.4 Å beyond the outermost plane of a face that ends in Al", "r²SCAN": {"site_without_the_guest": {"neighbours": "4 Rh at a mean 2.57 Å and 3 Al at a mean 2.86 Å"}, "guest_off_that_site_A": 0.36, "guest_to_neighbours_A": {"Rh": [2.77, 2.77, 2.77, 2.88], "Al": [3.05, 3.05, 3.05]}, "largest_move_of_the_host_A": 0.06, "guest_Bader_charge_e": 0.03, "change_in_work_function_eV": -0.29, "segregation_energy_eV": -0.87}, "change_in_work_of_separation_eV_per_guest": {"r²SCAN": -0.39, "PBEsol": -0.25, "RPBE": -0.63}, "at_this_coverage": {"r²SCAN": {"J_m2": -0.1, "percent_of_the_clean_work": -3.1}}, "agreement": "The methods agree on the sign. In r²SCAN, PBEsol and RPBE it lowers the work of this parting, which may not be the easiest. They span 0.38 eV, or 60% of the largest."}, "with_the_guest_left_where_that_cut_finds_it": "the same form", "notes_on_the_results": {"doubts": ["So its faces are metastable, and the value of a guest that disturbs them is unsure by up to about 0.3 eV."]}}, "structure": {"about": "The lowest form at the boundary, relaxed in r²SCAN, in Å, from the guest outwards. The boundary is normal to z.", "cell": [[8.425, 0.0, 0.0], [4.212, 7.296, 0.0], [0.0, 0.0, 24.867]], "atoms": "Ag 0.00 0.00 0.00; Al 0.00 0.00 2.30; Rh -2.17 1.25 -0.92; Rh 2.17 1.25 -0.92; Rh 0.00 -2.50 -0.92; Rh 0.00 0.00 -2.68; Rh 2.24 -1.29 1.13; Rh -2.24 -1.29 1.13; Rh 0.00 2.59 1.12; Al 0.00 2.40 -1.63; Al -2.08 -1.20 -1.63; Al 2.08 -1.20 -1.63; Rh 2.10 1.21 3.00; Rh -2.10 1.21 3.00; Rh 0.00 -2.43 3.00; Al -2.11 1.21 -3.43; Al 2.11 1.21 -3.43; Al 0.00 -2.43 -3.43; Al -4.21 0.00 -0.16; Al -2.11 -3.65 -0.16; Al 0.00 2.43 3.78; Al 2.11 -1.22 3.78; Al -2.11 -1.22 3.78; Rh 0.00 0.00 4.75; Al 2.10 3.65 2.29; Al -2.11 3.65 2.29; Al -4.21 0.00 2.29; Rh -4.21 -2.43 -0.88; Rh -2.11 -1.22 -4.32; Rh 0.00 2.44 -4.32; Rh 2.11 -1.22 -4.32; Rh -4.21 -0.02 -2.64; Rh -2.12 -3.64 -2.64; Rh 4.21 2.44 1.09; Al 4.21 2.43 -1.68; Al 0.00 0.00 -5.16; Rh -4.21 -2.43 3.04; Al -4.21 -2.43 -3.43; Al 2.11 1.22 5.54; Al -2.11 1.22 5.54; Al 0.00 -2.44 5.54; Al 4.21 2.43 3.77; Rh 2.11 3.65 4.75; Rh 4.21 0.00 4.75; Rh 0.00 -2.43 -6.02; Rh -2.11 1.22 -6.02; Rh 2.11 1.22 -6.02; Rh 4.21 2.43 -4.32; Al -2.11 -3.65 -5.16; Al -4.21 0.00 -5.16; Rh 0.00 2.43 6.43; Rh 2.10 -1.22 6.43; Rh -2.10 -1.22 6.43; Al 0.00 0.00 7.28; Al -6.32 -3.65 -0.16; Al -2.10 -1.21 -6.89; Al 2.11 -1.21 -6.89; Al 0.00 2.43 -6.89; Al -4.21 -2.43 5.56; Rh 0.00 0.00 -7.70; Rh -6.30 -3.64 -2.64; Rh -4.21 -2.43 -6.03; Rh 4.21 2.43 6.43; Al -2.11 3.65 7.28; Al 2.11 3.65 7.28; Al 4.21 0.00 7.28; Al 4.21 2.43 -6.90; Rh 0.00 -2.43 8.14; Rh -2.11 1.22 8.14; Rh 2.11 1.22 8.14; Rh 6.32 3.65 4.75; Rh -2.10 -3.65 -7.70; Rh -4.21 0.00 -7.70; Al -6.32 -3.65 -5.16; Al 0.00 -2.43 -8.66; Al -2.10 1.22 -8.66; Al 2.11 1.22 -8.66; Al -2.10 -1.21 9.02; Al 2.11 -1.21 9.02; Al 0.00 2.43 9.02; Rh -4.21 -2.43 8.14; Rh -2.10 -1.21 -9.44; Rh 2.11 -1.21 -9.44; Rh 0.00 2.43 -9.44; Rh 0.00 0.00 9.82; Al -4.21 -2.43 -8.66; Al 0.00 0.00 -10.15; Al 4.21 2.43 9.02; Rh -6.32 -3.65 -7.70; Rh 4.21 2.43 -9.44; Rh -2.10 -3.65 9.82; Rh -4.21 0.00 9.82; Al -2.10 -3.65 -10.15; Al -4.21 0.00 -10.15; Al 0.00 -2.43 10.78; Al -2.10 1.22 10.78; Al 2.11 1.22 10.78; Rh 0.00 -2.43 -11.37; Rh -2.10 1.22 -11.37; Rh 2.11 1.22 -11.37; Rh -2.10 -1.21 11.56; Rh 2.11 -1.21 11.56; Rh 0.00 2.43 11.56; Al -4.21 -2.43 10.79; Rh -6.32 -3.65 9.82; Al 0.00 0.00 12.27; Rh -4.21 -2.43 -11.37; Al -6.32 -3.65 -10.15; Rh 4.21 2.43 11.56; Al -2.10 -3.65 12.27; Al -4.21 0.00 12.27; Al -6.32 -3.65 12.27"}, "run_times": ["relaxations with the learned potential PET-MAD, which propose the guest's sites, 3 runs (112 to 128 atoms): 53 to 86 s each on 16 vCPUs (AMD EPYC, Intel Xeon).", "r²SCAN relaxation, 9 runs (112 to 128 atoms): 104 to 307 s each on 8 vCPUs (AMD EPYC, AMD EPYC 9755, Intel Xeon).", "r²SCAN single point, with a search for lower electronic states, in the DFT code (128 atoms): 32 s on one H100.", "r²SCAN single point, with a search for lower electronic states, in the DFT code, 2 runs (112 to 128 atoms): 363 to 1,070 s each on 16 vCPUs (AMD EPYC, AMD EPYC 9755).", "PBEsol stresses of the perfect crystal, for its lattice, in the DFT code (2 atoms): 10 s on 16 vCPUs (AMD EPYC).", "PBEsol single point, with a search for lower electronic states, in the DFT code (128 atoms): 126 s on 16 vCPUs (AMD EPYC 9755).", "PBEsol single point, with a search for lower electronic states, in the DFT code (128 atoms): 21 s on one H100.", "RPBE stresses of the perfect crystal, for its lattice, in the DFT code (2 atoms): 8 s on 16 vCPUs (AMD EPYC).", "RPBE single point, with a search for lower electronic states, in the DFT code (128 atoms): 83 s on 16 vCPUs (Intel Xeon).", "RPBE single point, with a search for lower electronic states, in the DFT code (128 atoms): 17 s on one H200.", "r²SCAN single point, with a search for lower electronic states, in the DFT code, 3 runs (112 atoms): 631 to 866 s each on 8 vCPUs (AMD EPYC, AMD EPYC 9755, Intel Xeon).", "PBEsol single point, with a search for lower electronic states, in the DFT code, 4 runs (112 atoms): 204 to 548 s each on 8 vCPUs (AMD EPYC, Intel Xeon).", "RPBE single point, with a search for lower electronic states, in the DFT code, 4 runs (112 atoms): 295 to 612 s each on 8 vCPUs (AMD EPYC, AMD EPYC 9755, Intel Xeon).", "r²SCAN single point, with a search for lower electronic states, in the DFT code (112 atoms): 47 s on one H200."]}